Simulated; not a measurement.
{"formula": "Na2B4O7", "space_group": "P-1", "property": "vacancy", "of": {"defect": "B vacancy", "site": ["B", "2i", 0.2678, 0.1064, 0.7223], "charge": 0}, "method": {"name": "r²SCAN supercell, relaxed in a fixed cell", "program": "dft", "known_error": "In 25 pure metals the vacancy's energy was 0.3 eV from the measured one on average and up to 1.1 eV off, and five vacancies other than O's in compounds with a gap were 0.2 to 1.1 eV too low; no alloy or metallic compound was checked, and of magnetic compounds only two oxides, whose O vacancies were 0.3 and 0.9 eV too high."}, "notes": ["It is in a supercell of 156 atoms that repeats every 10.1 Å.", "In the compound the chemical potential of B is at most its element's, and wherever it is lower, the vacancy costs less by as much.", "Only the neutral defect was calculated, though in a crystal with a gap a charged one may cost less.", "An element's sites are numbered in the order in which the structure lists them.", "The remaining notes are on the crystal's structure and ground state.", "The gap in r²SCAN is typically 20 to 30% too narrow, by our tests."], "caution": "Some of these results are doubtful; see the notes after them.", "values": {"formation_energy_with_its_atom_put_in_its_element_eV": 8.85, "the_same_with_no_atom_moved_eV": 11.0, "element_as": "α-rhombohedral B (space group R-3m)", "change_of_net_moment_muB": 1.0}, "structure": {"cell": {"a": 6.704, "b": 9.591, "c": 13.264, "alpha": 104.31, "beta": 91.76, "gamma": 106.2}, "sites": [["Na", "2i", 0.0397, 0.3523, 0.3849], ["Na", "2i", 0.073, 0.3222, 0.876], ["Na", "2i", 0.1728, 0.8981, 0.5289], ["Na", "2i", 0.2117, 0.908, 0.0244], ["Na", "2i", 0.3663, 0.5959, 0.1985], ["Na", "2i", 0.4317, 0.6043, 0.7022], ["B", "2i", 0.0445, 0.6193, 0.3302], ["B", "2i", 0.0794, 0.6251, 0.8293], ["B", "2i", 0.1949, 0.2508, 0.0768], ["B", "2i", 0.2008, 0.8988, 0.3024], ["B", "2i", 0.2031, 0.0982, 0.2187], ["B", "2i", 0.2624, 0.2804, 0.5974], ["B", "2i", 0.2627, 0.8994, 0.7995], ["B", "2i", 0.2678, 0.1064, 0.7223], ["B", "2i", 0.3208, 0.1691, 0.4116], ["B", "2i", 0.3699, 0.1627, 0.9144], ["B", "2i", 0.3774, 0.6798, 0.4549], ["B", "2i", 0.4198, 0.6505, 0.9263], ["O", "2i", 0.0272, 0.3179, 0.0854], ["O", "2i", 0.0624, 0.4843, 0.2572], ["O", "2i", 0.1523, 0.7472, 0.2842], ["O", "2i", 0.158, 0.1254, 0.1278], ["O", "2i", 0.1634, 0.6396, 0.4343], ["O", "2i", 0.1664, 0.3866, 0.6541], ["O", "2i", 0.1734, 0.946, 0.2129], ["O", "2i", 0.1951, 0.2322, 0.4853], ["O", "2i", 0.195, 0.1862, 0.966], ["O", "2i", 0.2089, 0.7479, 0.7814], ["O", "2i", 0.2137, 0.9522, 0.7153], ["O", "2i", 0.2197, 0.139, 0.6332], ["O", "2i", 0.2328, 0.5613, 0.8707], ["O", "2i", 0.2746, 0.0024, 0.3954], ["O", "2i", 0.2762, 0.2044, 0.3113], ["O", "2i", 0.3602, 0.2084, 0.8139], ["O", "2i", 0.3664, 0.0008, 0.8898], ["O", "2i", 0.4037, 0.361, 0.1213], ["O", "2i", 0.4286, 0.7443, 0.0242], ["O", "2i", 0.454, 0.7617, 0.5557], ["O", "2i", 0.4952, 0.3575, 0.619]], "relaxed_in": "r²SCAN", "starting_structure": "a measured one from the Crystallography Open Database"}, "ground_state": {"method": "r²SCAN", "program": "dft", "energy_above_hull_meV_per_atom": 0, "magnetic_order": "none"}, "notes_on_the_results": {"notes": ["Of the sites that DFT relaxed, the cheapest is B8.", "Relaxing moves the nearest atoms: 3 O by between 0.18 Å inwards and 0.58 Å outwards. The distances that shorten by 0.4 Å or more, to under 3.6 Å, are 1 Na–O from 2.89 to 2.31 Å, 1 O–O from 2.41 to 1.32 Å, 1 Na–O from 3.21 to 2.50 Å, 1 Na–O from 2.99 to 2.58 Å, 1 Na–O from 4.10 to 3.38 Å, 1 Na–O from 3.97 to 3.56 Å and 14 more, which may include new bonds. One further O atom moves by 0.7 Å.", "The crystal's gap in r²SCAN is 5.60 eV, and the vacancy leaves 3.0 electrons in it, about 0.7 eV above the valence band, and 1.0 empty states in it, about 2.1 eV above the valence band. Further filled levels lie up to about 0.2 eV above the valence band.", "Many real oxides, nitrides and halides trap a hole on one or two anions beside a cation's vacancy, and a functional without exact exchange tends to spread it. So such a vacancy's empty levels may lie much deeper in the gap, and nothing here shows that it is a shallow acceptor.", "A learned potential (PET-OMat) gave DFT its first guesses. It also pushed the atoms around this vacancy to look for other minima, and the lowest that it reached in that way led DFT to a higher form. 18 further starting structures for DFT, on three of the sites, had a new bond between two of the vacancy's anions, or one anion moved into the empty site. One of the first kind gave the lowest form. Such a starting structure might lower another site too. Also relaxed: B7 from a pushed guess, 0.05 eV higher (its largest move is O's 1.39 Å, its shortest new contact is O–O at 1.32 Å and its highest filled level lies about 0.8 eV above the valence band); B8 from the undistorted crystal, 0.12 eV higher (its largest move is O's 0.61 Å and its shortest new contact is O–O at 1.47 Å); B7 from a starting structure with an anion in the empty site, 0.13 eV higher (its largest move is O's 1.57 Å, its shortest new contact is O–O at 1.34 Å and its highest filled level lies about 1.3 eV above the valence band); B11 from the undistorted crystal, 0.14 eV higher; B8 from a starting structure with an anion in the empty site, 0.15 eV higher; B4 from a pushed guess, 0.16 eV higher; B4 from a starting structure with an anion in the empty site, 0.19 eV higher; B7 from the undistorted crystal, 0.25 eV higher; B7 from a starting structure with bonded anions, 0.28 eV higher; B8 from a pushed guess, 0.30 eV higher; B4 from a starting structure with bonded anions, 0.39 eV higher; B5 from the undistorted crystal, 0.41 eV higher; and 5 more. Further sites were relaxed only with that potential, which can't rule out B10, B2, B1 and 4 more.", "The remaining notes are on the crystal's structure and ground state.", "Another structure of this formula, a measured one (COD 1570775) in space group P-1 too but with its atoms arranged differently, lies 7 meV per atom above the crystal."]}, "run_times": {"this_property": ["Choice of a supercell: 1 s on 16 vCPUs (Intel Xeon).", "The learned potential PET-OMat, relaxations of a supercell with a vacancy (155 atoms, 12 defect positions): 16 min on 16 vCPUs (Intel Xeon).", "r²SCAN relaxation in a fixed cell, 57 runs (4 k-points): from 43 s (155 atoms, 15 steps) to 3.4 min (155 atoms, spin-polarised, 9 steps) on 16 vCPUs, summing to 81 min.", "r²SCAN single point, 70 runs: from 12 s (78 atoms, 8 k-points) to 3.7 min (155 atoms, 4 k-points, spin-polarised) on 16 vCPUs, summing to 66 min.", "Together these used 44 vCPU-hours.", "Its runs, timed or not, include those on the perfect crystal, but not any shared ones behind its element's energy."]}}